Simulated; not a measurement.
{"formula": "Fr2YInI6", "space_group": "Fm-3m", "property": "electric field gradients and quadrupole couplings", "method": {"name": "r²SCAN+rVV10", "program": "dft", "known_error": "In our tests on 74 crystals, 83 quadrupole couplings of various elements lay typically 10% from the measured ones, and within 25% four times in five, though small ones can be far off."}, "notes": ["The gradients are for atoms at rest. Vzz is the tensor's principal value of largest size. A coupling is the size of eQVzz/h, for the isotope's tabulated quadrupole moment Q (Stone, IAEA, INDC(NDS)-0833, 2021).", "Spin–orbit coupling is left out, which can move the gradients at and beside In and I. In our tests it moved some heavy elements' by next to nothing, and Bi's in Bi₂Se₃ by over half.", "The remaining notes are on the crystal's structure and ground state.", "Nearly all the compounds of Fr from which the hull is built are copies of like elements' compounds, so a missing competing phase is likelier than usual.", "The gap of a halide in r²SCAN+rVV10 is typically 25 to 35% too narrow, by our tests."], "structure": {"cell": {"a": 12.507}, "sites": [["Fr", "8c", 0.25, 0.25, 0.25], ["Y", "4a", 0, 0, 0], ["In", "4b", 0.5, 0.5, 0.5], ["I", "24e", 0.2399, 0, 0]], "relaxed_in": "r²SCAN+rVV10", "starting_structure": "a guess, made by putting other elements into another crystal's structure, with its cell estimated from like compounds, by learned potentials and a fit to DFT's volumes"}, "values": {"sites": {"Fr": {"Vzz_1e21_V_per_m2": 0.0}, "Y": {"Vzz_1e21_V_per_m2": 0.0}, "In": {"Vzz_1e21_V_per_m2": 0.0}, "I": {"Vzz_1e21_V_per_m2": 17.4, "asymmetry": 0.0, "Vzz_axis": "along ⟨100⟩ (along its bonds to In and Y)", "isotope": "127I", "quadrupole_coupling_size_MHz": 289, "highest_NQR_line_MHz": 86.8}}}, "ground_state": {"method": "r²SCAN+rVV10", "program": "dft", "energy_above_hull_meV_per_atom": 45, "magnetic_order": "none"}, "notes_on_the_results": {"notes": ["Among the atoms of I, Vzz lies along 3 different directions.", "By Löwdin's projections, I's p orbital along the axis of Vzz holds 1.68 electrons, and the two across it 1.88 each on average. These counts move charge from anions to cations, so they compare only between sites with like neighbours, and to about 0.03 electron. In our tests such counts followed large changes of a gradient, but not always those of about 10%."]}, "run_times": {"this_property": ["r²SCAN+rVV10 single point with electric field gradients (10 atoms, 5×5×5 k-mesh): 41 s on 4 vCPUs (Intel Xeon).", "r²SCAN+rVV10 single point (10 atoms, 5×5×5 k-mesh): 49 s on 4 vCPUs (Intel Xeon).", "Together these used 6.0 vCPU-minutes."]}}